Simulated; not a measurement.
{"formula": "ScCoPdSn", "space_group": "F-43m", "property": "relaxed structure and formation energy", "method": {"name": "r²SCAN", "program": "dft", "known_error": "On magnetic metals in our tests, it missed measured formation enthalpies by 0.08 eV per atom and volumes by 2% on average. Its competing phases and elements may have used any of our builds. Put on one zero, their energies agreed within 0.13 meV per atom in nine of ten, but about one magnetic run in fifty ended in another state."}, "notes": ["A learned potential took the relaxation's first steps, and DFT finished it. No distortion of lower symmetry was looked for, except any that an order of spins or orbitals brings, so the crystal may be unstable against one.", "The values with spin–orbit coupling rest on a further run, with no atom moved and the spins started along c. All the others leave it out.", "The hull is built from a list of measured and predicted phases of these elements, in the same method. Most of those were relaxed by a learned potential and then loosely by DFT, which in a few left the potential's cell as it was.", "In our tests the cohesive energies of 22 transition metals missed by 0.4 eV per atom on average, and a compound carries its elements' errors in proportion.", "The states at the Fermi level are averaged over about 0.1 eV.", "Our list of phases has no other structure of this formula, so none was compared.", "r²SCAN puts the magnetic metals Cr, Fe and Co too low in energy beside many of their compounds, so one that has been made can seem unstable, most of all where that element is among its competing phases. In our tests, the formation energies of CoSb, Co₂P, Zr₂Co, HfCo₂, FeGe, FeSi and Cr₃Si lay about 0.1 to 0.2 eV per atom above measured ones, but those of Pt's alloys with Cr or Fe (CrPt₃, FePt, FePt₃ and Fe₃Pt) lay about as far below. r²SCAN puts grey tin, the reference for Sn, about 0.1 eV per atom too far below white tin, the metal (against the real difference in Mehl et al., arXiv:2010.07168). So a metal's formation energy can be about 0.1 eV too high for each Sn atom, as our fit to measured intermetallics also finds, with a wide scatter. That changes its energy above the hull only where elemental Sn is a competing phase.", "r²SCAN can give a metal moments that are too large, or that the real one lacks, and can choose the wrong order."], "caution": "Some of these results are doubtful; see the notes after them.", "values": {"formation_energy_eV_per_atom": -0.606, "energy_above_hull_meV_per_atom": 53, "cohesive_energy_eV_per_atom": 4.64, "band_gap_eV": 0.0, "states_at_fermi_level_per_eV_per_atom": 0.39, "unenhanced_sommerfeld_coefficient_mJ_per_K2_per_mol_of_atoms": 0.91, "density_g_per_cm3": 8.24, "volume_Å3_per_atom": 16.57, "magnetic_order": "antiferromagnetic", "kind_of_order_is_decided_in_this_method": false, "net_moment_μB_per_formula_unit": 0.0, "formation_energy_with_spin_orbit_eV_per_atom": -0.604, "band_gap_with_spin_orbit_eV": 0.0, "states_at_fermi_level_with_spin_orbit_per_eV_per_atom": 0.39, "dimensions_of_bonding": 3, "is_polar": false, "nearest_neighbours_Å": {"Co–Sn": 2.78, "Sc–Co": 2.78, "Sc–Pd": 2.78}, "neighbours": {"Sc": "4 Co at 2.78 Å, 4 Pd at 2.78 Å and 6 Sn at 3.21 Å", "Co": "4 Sc at 2.78 Å, 4 Sn at 2.78 Å and 6 Pd at 3.21 Å", "Pd": "4 Sc at 2.78 Å, 4 Sn at 2.78 Å and 6 Co at 3.21 Å", "Sn": "4 Co at 2.78 Å, 4 Pd at 2.78 Å and 6 Sc at 3.21 Å"}, "lowest_mixture_of_other_formulas": [{"formula": "ScPdSn", "space_group": "P-62c", "share_of_atoms": 0.75, "formation_energy_eV_per_atom": -0.879, "structure_is_from": "the Materials Project"}, {"formula": "Co", "share_of_atoms": 0.25}], "energy_above_that_mixture_meV_per_atom": 53}, "structure": {"cell": {"a": 6.424}, "sites": [["Sc", "4a", 0, 0, 0], ["Co", "4c", 0.25, 0.25, 0.25], ["Pd", "4d", 0.75, 0.75, 0.75], ["Sn", "4b", 0.5, 0.5, 0.5]], "relaxed_in": "r²SCAN", "before_relaxation": {"source": "a calculated one from the Open Quantum Materials Database", "space_group": "F-43m", "cell": {"a": 6.414}, "sites": [["Sc", "4a", 0, 0, 0], ["Co", "4c", 0.25, 0.25, 0.25], ["Pd", "4d", 0.75, 0.75, 0.75], ["Sn", "4b", 0.5, 0.5, 0.5]]}}, "notes_on_the_results": {"notes": ["The formation energy is relative to hcp Sc (ferromagnetic in r²SCAN, unlike the real metal; the moments lower that metal by about 40 meV per Sc atom), ferromagnetic fcc Co (lower in r²SCAN than its usual form), fcc Pd (ferromagnetic in r²SCAN, unlike the real metal; the moments lower that metal by about 10 meV per Pd atom) and grey Sn.", "The magnetic order is undecided, since the lowest states are too close to rank with confidence.", "In its magnetic order, a distortion strains the crystal by up to 0.4%, which is averaged out in the structure that is given."]}, "run_times": {"relaxation_and_ground_state": ["The learned potential PET-OMat, first guess at the structure, which DFT may not use (4 atoms): 8 s on 4 vCPUs (AMD EPYC).", "r²SCAN single point, 8 runs: from 7 s (4 atoms, 9×9×9 k-mesh, light settings) to 28 s (8 atoms, 432 k-points, spin-polarised, light settings) on 4 vCPUs (AMD EPYC), summing to 2.0 min.", "r²SCAN single point, 3 runs (spin-polarised): from 17 s (16 atoms, 256 k-points, light settings) to 31 s (8 atoms, 1,728 k-points) on 16 vCPUs (AMD EPYC), summing to 67 s.", "r²SCAN relaxation (4 atoms, 8×8×8 k-mesh, spin-polarised, 4 steps): 15 s on 4 vCPUs (AMD EPYC).", "r²SCAN relaxation, 3 runs (spin-polarised): from 13 s (4 atoms, 15×15×15 k-mesh, 4 steps) to 37 s (8 atoms, 1,728 k-points, 4 steps) on 16 vCPUs (AMD EPYC), summing to 63 s.", "r²SCAN single point with band energies (8 atoms, 1,728 k-points, bands at 160 k-points, spin-polarised): 39 s on 16 vCPUs (AMD EPYC).", "r²SCAN single point with density of states (8 atoms, 245 k-points, 1,960-point k-mesh for the density of states, spin-polarised): 18 s on 16 vCPUs (AMD EPYC).", "r²SCAN+SOC single point with density of states (8 atoms, 245 k-points, 1,960-point k-mesh for the density of states): 35 s on 16 vCPUs (AMD EPYC).", "Together these used 69 vCPU-minutes."]}}